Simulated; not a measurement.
{"formula": "SrLaMnSnO6", "space_group": "P1", "property": "Mössbauer parameters", "of": {"nucleus": "119Sn"}, "method": {"name": "r²SCAN", "program": "dft", "known_error": "In our tests its isomer shifts missed 27 measured ones by 0.12 mm/s on average, and its splittings were typically a quarter off, and too large for tin(II)."}, "notes": ["The parameters are for atoms at rest. Velocities are for the γ ray of 23.87 keV. They are calculated without the U, on the structure and in the magnetic order that r²SCAN+U gave. The splitting has the sign of eQVzz, for the excited level's tabulated quadrupole moment Q of −132 mb (Stone, IAEA, INDC(NDS)-0833, 2021). A site's number counts its element's sites in the structure's order.", "The hyperfine field rests on the calculated magnetic order, leaves out its orbital and dipolar parts, and isn't given as a value. At Sb in Pd₂MnSb it was 15% too large (Phys. Rev. C 13, OSTI 7362589).", "The isomer shift is against CaSnO₃ or SnO₂, from the density at the nucleus by a straight line that is fitted to the measured shifts of 27 sites. How well it ranks similar crystals hasn't been tested.", "Spin–orbit coupling is left out, which can move the gradients at and beside Sn. In our tests it moved some heavy elements' by next to nothing, and Bi's in Bi₂Se₃ by over half.", "The gradients are those of the magnetic state, whose order, uneven filling of the orbitals or slight distortion can give a site a gradient or an asymmetry that the structure's symmetry forbids.", "The remaining notes are on the crystal's structure and ground state.", "In our tests on oxides, the gap in r²SCAN with a U missed measured ones by 0.5 eV on average, and was about as often too wide as too narrow.", "r²SCAN+U can choose the wrong magnetic order, or give one to a crystal that really has none.", "With a U, an order of the d orbitals can distort a crystal far more than it really does."], "caution": "The crystal's structure or ground state is in some doubt; see the notes after the results.", "values": {"sites": {"Sn1": {"isomer_shift_mm_per_s": 0.19, "quadrupole_splitting_mm_per_s": 0.76, "Vzz_1e21_V_per_m2": -9.11, "asymmetry": 0.09, "Vzz_axis": "towards a neighbouring O", "contact_hyperfine_field_T": null}, "Sn2": {"isomer_shift_mm_per_s": 0.19, "quadrupole_splitting_mm_per_s": 0.75, "Vzz_1e21_V_per_m2": -8.96, "asymmetry": 0.23, "Vzz_axis": "towards a neighbouring O", "contact_hyperfine_field_T": null}}, "mean_isomer_shift_mm_per_s": 0.19}, "structure": {"cell": {"a": 5.713, "b": 5.761, "c": 7.825, "alpha": 89.38, "beta": 89.6, "gamma": 86.27}, "sites": [["Sr", "1a", 0, 0, 0], ["Sr", "1a", 0.4937, 0.5571, 0.5018], ["La", "1a", 0.007, 0.0736, 0.5006], ["La", "1a", 0.5118, 0.4932, 0.0029], ["Mn", "1a", 0.0031, 0.5335, 0.2507], ["Mn", "1a", 0.5003, 0.0294, 0.752], ["Sn", "1a", 0.5024, 0.0269, 0.2519], ["Sn", "1a", 0.9996, 0.536, 0.7509], ["O", "1a", 0.0853, 0.547, 0.0091], ["O", "1a", 0.1976, 0.8096, 0.7095], ["O", "1a", 0.2226, 0.8342, 0.2926], ["O", "1a", 0.2753, 0.3218, 0.289], ["O", "1a", 0.284, 0.2998, 0.7089], ["O", "1a", 0.4324, 0.0579, 0.9928], ["O", "1a", 0.5854, 0.0141, 0.5105], ["O", "1a", 0.7011, 0.7521, 0.7968], ["O", "1a", 0.7178, 0.7298, 0.2085], ["O", "1a", 0.7686, 0.2383, 0.2153], ["O", "1a", 0.7869, 0.2708, 0.7899], ["O", "1a", 0.9311, 0.5114, 0.4916]], "relaxed_in": "r²SCAN+U (U = 1.7 eV on Mn)", "starting_structure": "a calculated one from the Alexandria database"}, "ground_state": {"method": "r²SCAN+U", "program": "dft", "energy_above_hull_meV_per_atom": 33, "magnetic_order": "ferromagnetic"}, "notes_on_the_results": {"notes": ["At Sn1 the calculation gives a contact hyperfine field of +45.1 T, counted as positive along the crystal's net spin moment.", "At Sn2 the calculation gives a contact hyperfine field of +45.9 T, counted as positive along the crystal's net spin moment.", "By Löwdin's projections, Sn1's valence shell holds 0.78 s and 1.53 p electrons, of which the p orbital along the axis of Vzz holds 0.52 electrons, and the two across it 0.51 each on average; Sn2's valence shell holds 0.78 s and 1.53 p electrons, of which the p orbital along the axis of Vzz holds 0.52 electrons, and the two across it 0.51 each on average. These counts move charge from anions to cations, so they compare only between sites with like neighbours, and to about 0.03 electron. In our tests an imbalance of under 0.2 electron followed the gradient poorly. In a few test crystals an s electron was worth about +3.6 mm/s of shift, and a p electron −0.4.", "The remaining notes are on the crystal's structure and ground state.", "The crystal's relaxation began in space group Pc with 20 atoms in the primitive cell, and didn't keep that symmetry.", "The gap depends on the magnetic order: on the k-points of the final runs in r²SCAN+U, an order with opposed spins at +3.6 meV per Mn has a gap about 0.6 eV wider than the given order's.", "The electrons with a U may settle in several states, and this is the lowest that a search found in this cell."]}, "run_times": {"this_property": ["r²SCAN single point, 3 runs (40 atoms, spin-polarised): from 42 s (16 k-points) to 3.9 min (90 k-points) on 16 vCPUs (AMD EPYC), summing to 8.2 min.", "r²SCAN single point with electric field gradients (40 atoms, 90 k-points, spin-polarised): 2.9 min on 16 vCPUs (AMD EPYC).", "Together these used 2.9 vCPU-hours."]}}